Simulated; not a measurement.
{"formula": "Hg3CdTe4", "space_group": "P-43m", "property": "core-level shift in X-ray photoemission", "of": {"line": "Cd 3d", "reference": "cadmium, in space group 194"}, "method": {"name": "r²SCAN without spin–orbit coupling, with a core electron taken out of one atom in a supercell of 32 atoms, and the valence electrons relaxed (ΔSCF). Our own script subtracts the reference crystal's result", "program": "VASP 6.6.1", "known_error": "In our tests on 43 lines of metals it missed the measured shifts by 0.3 eV on average, and Pd's and Pt's in intermetallics were about 0.6 too high."}, "notes": ["A positive shift is a higher binding energy than the reference's. The initial-state part is from the level's depth in the ground state, and the screening part is positive where the hole is screened less well than in the reference. Satellites, vibrations and surfaces are left out.", "The level's depth is from the crystal's own cell, and the screening part from two runs of the supercell with the same settings, with the hole and without. There the hole's atom is a species of its own, and the others may have softer PAW files.", "The reference was calculated at its measured structure."], "caution": "Some of these results are doubtful; see the notes after them.", "structure": {"cell": {"a": 6.525}, "sites": [["Hg", "3c", 0, 0.5, 0.5], ["Cd", "1a", 0, 0, 0], ["Te", "4e", 0.2496, 0.2496, 0.2496]], "relaxed_in": "r²SCAN+rVV10", "starting_structure": "a calculated one from the Materials Project"}, "values": {"binding_energy_from_the_fermi_level_eV": 404.7, "binding_energy_shift_eV": -0.5, "initial_state_part_eV": -0.97, "screening_part_eV": 0.46, "counted_from": "the Fermi level", "reference_counted_from": "the Fermi level"}, "ground_state": {"method": "r²SCAN+rVV10", "program": "our DFT code", "energy_above_hull_meV_per_atom": 4, "magnetic_order": "none"}, "notes_on_the_results": {"notes": ["The crystal has too few states at the Fermi level to take the hole's electron, so the supercell is left charged, with no correction for that. The energies may be too low by 0.1 to 0.3 eV.", "The remaining notes are on the crystal's structure and ground state.", "The ground state's bands, in r²SCAN+rVV10, touch or overlap only slightly, and that functional can close a real gap."]}, "run_times": {"this_property": ["VASP, r²SCAN ground state with its core levels, 2 runs: 35 s (2 atoms, 5,808 k-points) and 43 s (8 atoms, 500 k-points) on 16 vCPUs (AMD EPYC).", "VASP, r²SCAN ΔSCF core-level binding energy from a ground state and a core-hole run, 3 runs: from 3.3 min (36 atoms, 48 k-points) to 4.7 min (32 atoms, 3×3×3 k-mesh) on 16 vCPUs (AMD EPYC), summing to 12 min.", "Together these used 3.5 vCPU-hours.", "Its runs, timed or not, include those on its reference."]}}